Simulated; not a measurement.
{"formula": "ZnTcF6", "space_group": "R-3", "property": "orbital make-up of the electronic states", "method": {"name": "r²SCAN, with Löwdin's projections of the states", "program": "our DFT code", "known_error": "In our tests on 61 crystals, our DFT code and VASP agreed within 0.05 eV on a centre and 1 point on a share nine times in ten, but another choice of orbitals often changes a share by 10 to 60% of itself, and typically moves a centre by 0.1 eV, or by 0.3 for an early metal's d and 0.7 for a metal's p."}, "notes": ["Our DFT code projects the states on free atoms' orbitals, made orthogonal by Löwdin's method, and our own script averages over energy, so counts and shares are approximate.", "A shell's centre is the mean energy of the middle 80% of its filled states, over all its element's atoms, and its marks are the means around their 10% and 90% points. Its count includes its share of the bonds, so a formally empty shell has one too.", "What a shell has below the lowest energy that is counted, as in the 2s bands of N, O and F, is left out, so its count can be short.", "In our tests against measurement (in arXiv:1505.05245 and arXiv:2007.11150), r²SCAN put the d states of Zn and Cd 1.6 to 3.2 eV too high.", "Energies are from the valence-band top, and states are counted down to −12 eV, or −17 for Zn 3d. A shell may have gaps between its marks, so its centre is a mean and needn't be a level. Weight in a distant band can pull a mark far out, and the centre too.", "The shares of the highest filled and the lowest empty state are means over any states that are degenerate with them. Those within 0.3 eV can differ, since a flatter band nearby can outweigh that state.", "The rest of the states lies in shells that aren't named, such as most elements' outer s, or in no orbital, as between the atoms. Most metals' empty p shells aren't projected on, so their neighbours' counts and shares take in part of that weight.", "The remaining notes are on the crystal's structure and ground state.", "r²SCAN can choose the wrong magnetic order, or give one to a crystal that really has none."], "caution": "The crystal's structure or ground state is in some doubt; see the notes after the results.", "structure": {"cell": {"a": 5.076, "c": 13.815}, "sites": [["Zn", "3a", 0, 0, 0], ["Tc", "3b", 0, 0, 0.5], ["F", "18f", 0.0073, 0.372, 0.2484]], "relaxed_in": "r²SCAN", "starting_structure": "a calculated one from the Alexandria database"}, "values": {"filled_shells": {"Zn 3d": {"electrons_per_atom": 9.9, "centre_eV": -4.33, "lower_mark_eV": -6.2, "upper_mark_eV": -2.4}, "Tc 4d": {"electrons_per_atom": 4.5, "centre_eV": -3.25, "lower_mark_eV": -6.9, "upper_mark_eV": -0.1}, "F 2p": {"electrons_per_atom": 5.6, "centre_eV": -4.3, "lower_mark_eV": -6.5, "upper_mark_eV": -2.6}}, "shares_within_0.3_eV_of_the_valence_band_top_percent": {"Tc 4d": 63, "F 2p": 34, "Zn 3d": 1, "the rest": 2}, "shares_within_0.3_eV_of_the_conduction_band_bottom_percent": {"Tc 4d": 82, "F 2p": 16, "the rest": 2}, "shares_of_the_highest_filled_state_percent": {"Tc 4d": 59, "F 2p": 39, "Zn 3d": 1, "the rest": 1}, "shares_of_the_lowest_empty_state_percent": {"Tc 4d": 82, "F 2p": 12, "the rest": 7}, "other_spins_edge_below_the_valence_band_top_eV": 2.1, "other_spins_edge_above_the_conduction_band_bottom_eV": 0.91, "top_and_bottom_have_opposite_spins": true}, "ground_state": {"method": "r²SCAN", "program": "our DFT code", "energy_above_hull_meV_per_atom": 0, "magnetic_order": "ferromagnetic", "kind_of_order_is_decided_in_this_method": false}, "notes_on_the_results": {"notes": ["The remaining notes are on the crystal's structure and ground state.", "The magnetic order is undecided, since the lowest states are too close to rank with confidence.", "The gap depends on the order: in r²SCAN and on the same k-points, another state, with opposed spins and no net moment, has a gap that is 0.12 eV wider.", "Without a U, the gap in r²SCAN of a compound with moments on an open d shell can be several times too narrow."]}, "run_times": {"this_property": ["Our DFT code, r²SCAN single point with density of states (8 atoms, 6×6×6 k-mesh, 13×13×13 k-mesh for the density of states, spin-polarised): 25 s on 16 vCPUs (Intel Xeon)."]}}